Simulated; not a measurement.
{"formula": "Hf2ON2", "space_group": "P1", "property": "spin–orbit splittings at the band edges", "method": {"name": "r²SCAN with spin–orbit coupling", "program": "dft", "known_error": "In our tests on 11 semiconductors with no atom heavier than tellurium, r²SCAN's split-off energies were typically 5% under the measured ones (in Carrier and Wei, arXiv:cond-mat/0403409), while its gaps are usually too narrow, and its spin splittings have had only one test against measurement (Sakano et al., arXiv:1205.3005)."}, "notes": ["The bands, and so the gap, were made self-consistent with spin–orbit coupling, with no atom moved.", "Coordinates of k are in the reciprocal axes of the conventional cell.", "The remaining notes are on the crystal's structure and ground state.", "The gap in r²SCAN is typically 20 to 30% too narrow, by our tests."], "structure": {"cell": {"a": 8.69, "b": 8.697, "c": 8.712, "alpha": 109.47, "beta": 109.54, "gamma": 109.3}, "sites": [["Hf", "1a", 0, 0, 0], ["Hf", "1a", 0.0053, 0.5154, 0.4898], ["Hf", "1a", 0.0399, 0.7629, 0.2881], ["Hf", "1a", 0.2229, 0.968, 0.7476], ["Hf", "1a", 0.2573, 0.2168, 0.4667], ["Hf", "1a", 0.2637, 0.7302, 0.9616], ["Hf", "1a", 0.2888, 0.5428, 0.2419], ["Hf", "1a", 0.4771, 0.2588, 0.2201], ["Hf", "1a", 0.5122, 0.5205, 0.0138], ["Hf", "1a", 0.5198, 0.0278, 0.51], ["Hf", "1a", 0.5481, 0.7709, 0.7932], ["Hf", "1a", 0.7218, 0.4798, 0.7546], ["Hf", "1a", 0.7545, 0.7901, 0.5286], ["Hf", "1a", 0.7645, 0.3011, 0.0397], ["Hf", "1a", 0.7881, 0.0433, 0.2468], ["Hf", "1a", 0.9693, 0.2594, 0.718], ["O", "1a", 0.0232, 0.0614, 0.778], ["O", "1a", 0.0604, 0.2917, 0.5203], ["O", "1a", 0.2311, 0.2858, 0.238], ["O", "1a", 0.273, 0.7848, 0.2308], ["O", "1a", 0.4578, 0.4745, 0.7278], ["O", "1a", 0.472, 0.2397, 0.9532], ["O", "1a", 0.4908, 0.7723, 0.5317], ["O", "1a", 0.9712, 0.519, 0.7354], ["N", "1a", 0.0011, 0.9732, 0.2316], ["N", "1a", 0.0453, 0.5012, 0.2637], ["N", "1a", 0.2315, 0.4648, 0.9662], ["N", "1a", 0.2481, 0.9789, 0.0152], ["N", "1a", 0.2789, 0.7462, 0.7251], ["N", "1a", 0.2858, 0.0264, 0.5519], ["N", "1a", 0.5143, 0.252, 0.4678], ["N", "1a", 0.5418, 0.7829, 0.0446], ["N", "1a", 0.5498, 0.5427, 0.2739], ["N", "1a", 0.7357, 0.2738, 0.2744], ["N", "1a", 0.7386, 0.9996, 0.4579], ["N", "1a", 0.7506, 0.2414, 0.7737], ["N", "1a", 0.7674, 0.0448, 0.9832], ["N", "1a", 0.7775, 0.5592, 0.0344], ["N", "1a", 0.7797, 0.7372, 0.7596], ["N", "1a", 0.9633, 0.7416, 0.492]], "relaxed_in": "r²SCAN", "starting_structure": "a calculated one from the Materials Project"}, "values": {"r²SCAN_gap_without_the_coupling_eV": 2.44, "r²SCAN_gap_with_the_coupling_eV": 2.42, "valence_top_at": "near k = (0.44, 0.27, −0.29)", "conduction_bottom_at": "Γ", "valence_spin_splitting_meV": 39, "conduction_spin_splitting_meV": 0, "conduction_spin_splitting_coefficient_α_eV_Å": "under 0.05"}, "ground_state": {"method": "r²SCAN", "program": "dft", "energy_above_hull_meV_per_atom": 0, "magnetic_order": "none"}, "notes_on_the_results": {"notes": ["Without the coupling, neither edge is a threefold level that lies clear of the other bands, so no split-off energy is given.", "Spins at the valence edge: the band's two branches lie 39 meV apart, with their spins roughly along [3 2 2]. The edge is a valley away from the k-points at which time reversal makes them meet, so it has no linear coefficient. Of such points the band comes nearest to the edge at the zone-boundary point k = (0.5, 0.5, −0.5), 67 meV lower, near which its branches part by 2αk, with α of 0.50 eV Å roughly along [0 2 −1] and next to nothing across it.", "Spins at the conduction edge: the band's two branches lie within 1 meV of each other. Near Γ they have no splitting that is linear in k, or one with a coefficient under 0.05 eV Å. The fit gives about 0.049, which is too small to be resolved here."]}, "run_times": {"this_property": ["r²SCAN+SOC single point with band energies (40 atoms, 3×3×3 k-mesh, with a search for the band edges over many further k-points): 13 min on 16 vCPUs (Intel Xeon)."]}}